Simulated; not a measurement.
{"material": "amorphous Al₅₁Si₄₉ oxide", "family": "silicate glasses and oxynitrides", "design": {"base": "Al", "second": "Si", "second_percent": 49, "third": null, "third_percent": 0, "fourth": null, "fourth_percent": 0, "nitrogen": 0}, "nominal_atomic_percent": {"Al": 18.58, "O": 63.57, "Si": 17.85}, "method": "One cell of this glass, which learned potentials quenched from the melt and DFT then relaxed. One cell's values scatter about the glass's. Springs kept the hot anions from pairing. So fast a quench leaves more disorder than a real glass has, and the composition may really crystallise or unmix. VASP then calculated the cells in r²SCAN+rVV10 at one k-point, without spin. A cell counts as relaxed if no force is over 0.15 eV/Å. A learned potential proposes how the ions follow a strain or a field, and directions in which it slides are pinned. That can leave one cell's modulus a fifth too high. The moduli are Voigt's averages, an upper bound. Neighbours are counted within 1.32 times the cation's usual distance to its three nearest anions, and their means are over the cations. The mean bond length averages each kind of bond's median. The formation energy is from the elements' crystals and molecules, whose runs had their own cutoff and k-meshes, with no correction. The electrons' responses are plain r²SCAN's. The spectrum is of independent electrons on a finer mesh, with the empty bands raised by HSE06's shift. Tauc's line is fitted where α is 30,000 to 200,000 per cm, and no gap is given where it ends well below the cells' lowest transitions. The index is at 633 nm, from ε∞ in a finite field, with that spectrum's dispersion.", "check_against_measurements": {"summary": "Against measurements on dense films and bulk glasses of oxides and oxynitrides, this method's mean error, and its root-mean-square error in a change, were: density 1% low and 5% (45 cases); Young's modulus 18% low and 21% (29 cases); index 1% high and 3% (34 cases); dielectric constant κ 3% low and 37% (76 cases); Tauc gap 13% low and 23% (31 cases, and 1 with no value). Over amorphous materials of all sorts, they were 1% high and 2% for 50 bond lengths, and 1% high and 13% for 53 coordination numbers. No formation energy or thermal conductivity was compared.", "properties": {"density": {"bar": "met", "least_change_taken_as_resolved": "12%"}, "Young's modulus": {"bar": "missed, with an error in a change of 21% (23% among films), against a bar of 11% and 64% for predicting no change", "least_change_taken_as_resolved": "26%"}, "refractive index": {"bar": "missed, with an error in a change of 4.1% among films, against a bar of 3.5% and 19% for predicting no change", "least_change_taken_as_resolved": "7%"}, "dielectric constant κ": {"bar": "missed, with an error in a change of 37% (45% among films), against a bar of 15% and 90% for predicting no change", "least_change_taken_as_resolved": "45%"}, "Tauc gap": {"bar": "missed, with an error in a change of 23%, against a bar of 9% and 39% for predicting no change", "least_change_taken_as_resolved": "26%"}, "mean bond length": {"bar": "missed, with an error in a change of 2.7% among films, against a bar of 2% and 22% for predicting no change", "least_change_taken_as_resolved": "4%"}, "mean coordination number": {"bar": "missed, with an error in a change of 13% (15% among films), against a bar of 10% and 69% for predicting no change", "least_change_taken_as_resolved": "17%"}}}, "atoms_in_the_cell": {"Al": 18, "O": 63, "Si": 18}, "density_g_per_cm3": 2.578, "youngs_modulus_gpa": 83.946, "mean_coordination": 4.194, "mean_bond_length_angstrom": 1.718, "formation_energy_ev_per_atom": -3.027, "static_dielectric_constant": 5.747, "refractive_index": 1.55, "tauc_gap_ev": 6.379, "bulk_modulus_gpa": 50.844, "shear_modulus_gpa": 34.268, "electronic_dielectric_constant": 2.374, "hse06_gap_between_levels_at_gamma_ev": 5.617, "failures": [], "structure_from_the_learned_potential": {"cubic_cell_side_angstrom": 10.915, "positions_angstrom": {"Al": [[6.503, 1.967, 5.963], [6.598, 2.864, 1.719], [9.154, 0.993, 0.302], [7.599, 7.179, 7.784], [5.61, 4.778, 8.861], [4.195, 1.188, 0.295], [3.485, 9.339, 9.419], [4.061, 3.084, 6.858], [7.905, 10.095, 8.579], [7.926, 8.506, 3.087], [10.773, 9.711, 2.068], [7.119, 1.986, 9.903], [4.337, 1.569, 3.597], [3.913, 4.066, 1.48], [7.212, 7.23, 10.323], [3.16, 9.996, 1.717], [10.163, 6.042, 6.367], [2.254, 1.12, 8.56]], "O": [[0.217, 7.35, 0.226], [5.747, 7.672, 0.272], [7.342, 0.751, 5.027], [3.669, 3.803, 8.596], [1.607, 4.964, 3.388], [3.534, 3.295, 3.086], [1.495, 9.294, 1.293], [3.605, 10.873, 8.393], [8.531, 6.71, 0.392], [2.907, 0.295, 4.545], [1.832, 8.84, 9.589], [6.572, 3.434, 9.276], [4.654, 5.533, 10.163], [4.383, 8.285, 8.409], [3.247, 4.428, 5.526], [10.66, 9.021, 5.528], [9.059, 7.422, 6.781], [3.816, 10.203, 0.055], [9.41, 2.79, 8.768], [7.848, 2.853, 6.596], [2.891, 1.875, 10.086], [5.285, 1.784, 7.419], [3.912, 6.84, 6.234], [7.748, 2.101, 0.666], [3.035, 7.373, 0.432], [2.093, 9.142, 5.277], [4.54, 9.297, 5.883], [5.516, 1.023, 9.941], [9.719, 10.567, 1.101], [4.895, 2.414, 5.183], [7.299, 10.094, 2.668], [10.378, 5.773, 2.128], [7.831, 8.412, 9.135], [0.869, 7.341, 3.826], [1.525, 2.694, 4.696], [0.837, 6.818, 6.445], [1.067, 3.56, 9.276], [0.564, 1.072, 8.732], [6.908, 7.102, 2.842], [8.842, 10.026, 7.136], [4.663, 5.746, 1.822], [6.264, 10.367, 8.001], [9.598, 8.259, 2.254], [8.212, 0.536, 9.688], [3.633, 0.806, 1.994], [2.411, 2.137, 7.049], [5.361, 5.562, 4.358], [10.619, 2.93, 6.532], [0.68, 0.556, 5.922], [6.167, 1.657, 2.904], [6.773, 4.42, 2.429], [4.999, 2.817, 0.883], [10.18, 5.441, 4.73], [9.278, 4.974, 7.36], [10.473, 2.091, 0.066], [3.626, 9.047, 3.109], [5.27, 4.61, 6.943], [6.33, 7.556, 6.7], [5.138, 10.824, 4.044], [8.212, 8.792, 4.747], [2.648, 4.221, 0.341], [0.572, 10.509, 3.417], [6.896, 6.089, 8.961]], "Si": [[2.453, 3.881, 4.176], [6.699, 0.26, 3.656], [9.117, 8.935, 6.028], [10.832, 2.385, 9.469], [5.191, 0.513, 8.409], [1.359, 10.584, 4.776], [4.567, 5.473, 5.743], [1.607, 8.141, 0.088], [0.236, 5.849, 3.539], [3.902, 9.813, 4.504], [9.193, 3.376, 7.262], [4.512, 6.661, 0.344], [9.859, 6.98, 1.19], [1.002, 2.12, 6.123], [6.061, 5.77, 2.902], [2.603, 3.538, 9.813], [0.954, 7.948, 5.334], [4.826, 8.056, 6.884]]}}, "structure_relaxed_by_dft": {"cubic_cell_side_angstrom": 10.88, "positions_angstrom": {"Al": [[6.472, 1.958, 5.945], [6.577, 2.855, 1.717], [9.127, 0.987, 0.309], [7.604, 7.119, 7.738], [5.578, 4.747, 8.832], [4.184, 1.175, 0.304], [3.48, 9.294, 9.396], [4.048, 3.068, 6.834], [7.9, 10.057, 8.554], [7.905, 8.501, 3.053], [10.743, 9.667, 2.059], [7.096, 1.977, 9.88], [4.299, 1.552, 3.592], [3.905, 4.057, 1.478], [7.18, 7.203, 10.272], [3.15, 9.948, 1.715], [10.136, 6.028, 6.349], [2.241, 1.099, 8.537]], "O": [[0.205, 7.31, 0.21], [5.726, 7.666, 0.262], [7.312, 0.745, 5.01], [3.675, 3.796, 8.571], [1.618, 4.958, 3.364], [3.528, 3.275, 3.076], [1.487, 9.258, 1.286], [3.594, 10.823, 8.367], [8.484, 6.666, 0.384], [2.886, 0.31, 4.534], [1.82, 8.812, 9.543], [6.565, 3.419, 9.237], [4.652, 5.496, 10.154], [4.389, 8.24, 8.401], [3.229, 4.417, 5.513], [10.663, 9.018, 5.509], [9.046, 7.418, 6.724], [3.811, 10.155, 0.058], [9.373, 2.803, 8.76], [7.814, 2.853, 6.569], [2.887, 1.863, 10.05], [5.271, 1.767, 7.397], [3.891, 6.831, 6.213], [7.729, 2.088, 0.674], [3.02, 7.342, 0.422], [2.11, 9.123, 5.254], [4.528, 9.287, 5.891], [5.503, 1.009, 9.919], [9.69, 10.508, 1.079], [4.86, 2.4, 5.175], [7.255, 10.074, 2.618], [10.336, 5.727, 2.112], [7.833, 8.366, 9.085], [0.864, 7.321, 3.8], [1.503, 2.694, 4.684], [0.855, 6.789, 6.424], [1.067, 3.553, 9.233], [0.549, 1.063, 8.709], [6.887, 7.097, 2.841], [8.837, 10.022, 7.114], [4.642, 5.74, 1.83], [6.257, 10.318, 7.983], [9.57, 8.218, 2.243], [8.193, 0.537, 9.656], [3.611, 0.794, 1.989], [2.399, 2.132, 7.039], [5.341, 5.545, 4.347], [10.582, 2.967, 6.531], [0.658, 0.568, 5.919], [6.126, 1.661, 2.901], [6.756, 4.416, 2.412], [4.983, 2.806, 0.874], [10.156, 5.411, 4.72], [9.205, 4.998, 7.352], [10.45, 2.087, 0.086], [3.609, 8.995, 3.106], [5.259, 4.594, 6.922], [6.325, 7.519, 6.663], [5.109, 10.776, 4.03], [8.216, 8.818, 4.704], [2.628, 4.209, 0.353], [0.557, 10.488, 3.4], [6.857, 6.065, 8.918]], "Si": [[2.446, 3.866, 4.158], [6.663, 0.259, 3.638], [9.108, 8.939, 5.997], [10.795, 2.384, 9.45], [5.179, 0.498, 8.385], [1.332, 10.56, 4.768], [4.55, 5.459, 5.731], [1.591, 8.107, 0.077], [0.237, 5.822, 3.518], [3.867, 9.77, 4.507], [9.141, 3.391, 7.259], [4.5, 6.644, 0.348], [9.816, 6.936, 1.177], [0.986, 2.132, 6.118], [6.043, 5.763, 2.898], [2.601, 3.531, 9.785], [0.973, 7.921, 5.311], [4.825, 8.031, 6.869]]}}, "run_times": ["melt and quench on the learned potential PET-MAD-S 1.6, 2 runs (99 atoms): 3,460 to 3,721 s each on 4 vCPUs (Intel Xeon).", "r²SCAN+rVV10 relaxation in VASP, 6 runs (96 to 99 atoms): 230 to 810 s each on 16 vCPUs (AMD EPYC, Intel Xeon).", "r²SCAN response to a field in VASP, 4 runs (96 to 99 atoms): 563 to 1,043 s each on 16 vCPUs (AMD EPYC, Intel Xeon).", "r²SCAN+rVV10 force constants in VASP, 4 runs (96 to 99 atoms): 433 to 552 s each on 16 vCPUs (AMD EPYC, Intel Xeon).", "r²SCAN+rVV10 elastic constants in VASP, 6 runs (96 to 99 atoms): 531 to 950 s each on 16 vCPUs (AMD EPYC, Intel Xeon).", "HSE06 levels in VASP, 4 runs (96 to 99 atoms): 93 to 117 s each on 16 vCPUs (AMD EPYC, Intel Xeon).", "r²SCAN optical spectrum in VASP, 4 runs (96 to 99 atoms): 354 to 503 s each on 16 vCPUs (AMD EPYC, Intel Xeon).", "melt and quench on the learned potential PET-MAD-S 1.6 (with VASP's single points, to correct its pressure), 4 runs (96 atoms): 4,427 to 5,344 s each on 4 vCPUs (AMD EPYC, Intel Xeon)."]}